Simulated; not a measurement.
{"formula": "K2NiPd3F12", "space_group": "P1", "property": "effective masses", "method": {"name": "r²SCAN+U without spin–orbit coupling or phonons, as the bare bands' conductivity masses, averaged over each edge's carriers at 300 K", "program": "The DFT code and BoltzTraP2 26.3.1"}, "notes": ["A carrier's mass is the harmonic mean over directions.", "The distance to the next band is the least at one k-point, among the states within 0.1 eV of the edge.", "A density-of-states mass is that of one band with both spins which would hold as many carriers.", "The moments are held in their order, which a real crystal may have lost at 300 K. Another order, even of nearly the same energy, can halve or double a heavy mass.", "These masses can depend strongly on the U, and with the same U two codes differed by a quarter in one of our tests. Real carriers in such a crystal may hop as small polarons, which are left out.", "Coordinates of k are in the reciprocal axes of the conventional cell.", "The remaining notes are on the crystal's structure and ground state.", "r²SCAN+U can choose the wrong magnetic order, or give one to a crystal that really has none."], "caution": "Some of these results are doubtful; see the notes after them.", "structure": {"cell": {"a": 7.344, "b": 7.419, "c": 7.452, "alpha": 86.43, "beta": 60.62, "gamma": 61.1}, "sites": [["K", "1a", 0, 0, 0], ["K", "1a", 0.4574, 0.3357, 0.6618], ["Ni", "1a", 0.8701, 0.5316, 0.1922], ["Pd", "1a", 0.3701, 0.5319, 0.1923], ["Pd", "1a", 0.3736, 0.0292, 0.1902], ["Pd", "1a", 0.8703, 0.5302, 0.6895], ["F", "1a", 0.1195, 0.6119, 0.0882], ["F", "1a", 0.1281, 0.5994, 0.5296], ["F", "1a", 0.1316, 0.2263, 0.1164], ["F", "1a", 0.1429, 0.2151, 0.506], ["F", "1a", 0.2094, 0.8695, 0.262], ["F", "1a", 0.5337, 0.1928, 0.1108], ["F", "1a", 0.6006, 0.8459, 0.8747], ["F", "1a", 0.6214, 0.4521, 0.8533], ["F", "1a", 0.6262, 0.835, 0.252], ["F", "1a", 0.6437, 0.4277, 0.2734], ["F", "1a", 0.7519, 0.5966, 0.4971], ["F", "1a", 0.9865, 0.4545, 0.8852]], "relaxed_in": "r²SCAN+U (U = 2.4 eV on Ni)", "starting_structure": "a calculated one from the Alexandria database"}, "values": {"electron_mass_mₑ": 5.0, "electron_masses_by_direction_mₑ": {"at 17° from [10−1]": 2.8, "at 17° from a": 7.2, "at 13° from the normal to the ac plane": 9.7}, "electron_density_of_states_mass_mₑ": 4.2, "effective_density_of_conduction_states_at_300_K_per_cm3": 2.1e+20, "conduction_bottom_at": "zone-boundary point k = (0.5, 0, 0.5)", "distance_to_the_next_conduction_band_of_its_spin_eV": 0.21, "distance_to_the_conduction_bottom_of_the_other_spin_eV": 0.05, "hole_mass_mₑ": 1.4, "hole_masses_by_direction_mₑ": {"at 2° from [1−1−1]": 0.48, "at 3° from [1−11]": 16, "at 17° from [11−1]": 29}, "hole_density_of_states_mass_mₑ": 3.1, "effective_density_of_valence_states_at_300_K_per_cm3": 1.4e+20, "valence_top_at": "zone-boundary point k = (0.5, 0, 0)", "distance_to_the_next_valence_band_of_its_spin_eV": 0.59, "distance_to_the_valence_top_of_the_other_spin_eV": 0.02}, "ground_state": {"method": "r²SCAN+U", "program": "dft", "energy_above_hull_meV_per_atom": 59, "magnetic_order": "ferrimagnetic"}, "notes_on_the_results": {"notes": ["The gap of these bands, 0.63 eV, is well under HSE06's, 2.30, but HSE06 can overstate the gaps of such compounds, so either may be the nearer.", "The remaining notes are on the crystal's structure and ground state.", "The crystal's structure is within 0.1 Å of space group C2.", "The crystal's relaxation began in space group R-3m with 18 atoms in the primitive cell, and didn't keep that symmetry.", "Against the structure on which the magnetic orders were first compared, the lowest one's relaxation shifts atoms by up to 1.02 Å.", "The crystal has moments on Pd, which has no U, and in our tests on such compounds the gap in r²SCAN+U was typically a third of HSE06's."], "on_the_method": {"known_error": "We have no test on magnets or on bands as narrow as its electrons', whose masses depend strongly on the functional and the U, and whose real carriers often hop as small polarons."}}, "run_times": {"this_property": ["r²SCAN+U single point with band energies, 5 runs (18 atoms, 5×5×5 k-mesh, spin-polarised): from 91 s (bands at 106 k-points) to 2.9 min (bands at 320 k-points) on 16 vCPUs (Intel Xeon), summing to 11 min.", "BoltzTraP2, band interpolation and Boltzmann transport (18 atoms, 5 bands, 632 irreducible k-points): 11 s on 4 vCPUs (Intel Xeon).", "Together these used 3.0 vCPU-hours."]}}